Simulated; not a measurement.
{"formula": "C17H13N3O", "space_group": "P-1", "property": "effective masses", "method": {"name": "r²SCAN+rVV10 without spin–orbit coupling or phonons, as the bare bands' conductivity masses, averaged over each edge's carriers at 300 K", "program": "The DFT code and BoltzTraP2 26.3.1"}, "notes": ["A carrier's mass is the harmonic mean over directions.", "The distance to the next band is the least at one k-point, among the states within 0.1 eV of the edge.", "A density-of-states mass gives the effective density of states at 300 K, and can lie under the conductivity mass where a band isn't parabolic.", "Values are capped at 50 mₑ. A heavier mass is only rough, and the interpolation's noise can make it far too light.", "Coordinates of k are in the reciprocal axes of the conventional cell.", "The remaining notes are on the crystal's structure and ground state.", "In a crystal of molecules, the gap in r²SCAN+rVV10 was typically 35 to 45% narrower than by G₀W₀ in our tests."], "values": {"electron_mass_mₑ": 8.5, "electron_masses_by_direction_mₑ": {"at 2° from a": 3.7, "at 6° from c": 14, "at 3° from the normal to the ac plane": "over 50"}, "electron_density_of_states_mass_mₑ": 7.4, "effective_density_of_conduction_states_at_300_K_per_cm3": 5.1e+20, "conduction_bottom_at": "zone-boundary point k = (0, 0.5, 0.5)", "distance_to_the_next_conduction_band_eV": 0.17, "hole_mass_mₑ": 24, "hole_masses_by_direction_mₑ": {"at 4° from the normal to the ab plane": 10, "at 8° from b": 45, "at 8° from the normal to the bc plane": "over 50"}, "hole_density_of_states_mass_mₑ": 12, "effective_density_of_valence_states_at_300_K_per_cm3": 1e+21, "valence_top_at": "zone-boundary point k = (0.5, 0.5, 0)", "distance_to_the_next_valence_band_eV": 0.0}, "structure": {"cell": {"a": 8.016, "b": 9.11, "c": 9.36, "alpha": 75.16, "beta": 85.33, "gamma": 86.17}, "sites": [["C", "2i", -0.0049, 0.2041, 0.2097], ["C", "2i", 0.04, 0.4627, 0.3077], ["C", "2i", 0.0654, 0.5288, 0.8042], ["C", "2i", 0.0875, 0.6578, 0.8535], ["C", "2i", 0.1009, 0.1943, 0.3222], ["C", "2i", 0.1242, 0.3243, 0.3705], ["C", "2i", 0.2367, 0.3201, 0.4828], ["C", "2i", 0.2695, 0.135, 0.7397], ["C", "2i", 0.2699, 0.8991, 0.0277], ["C", "2i", 0.2743, 0.7806, 0.1547], ["C", "2i", 0.3418, 0.2268, 0.5957], ["C", "2i", 0.3665, 0.7875, 0.547], ["C", "2i", 0.392, 0.9015, 0.9116], ["C", "2i", 0.3984, 0.6645, 0.1688], ["C", "2i", 0.4805, 0.3317, 0.9471], ["C", "2i", 0.4826, 0.2144, 0.0754], ["C", "2i", 0.4935, 0.8454, 0.4259], ["H", "2i", 0.0233, 0.8957, 0.8291], ["H", "2i", 0.0575, 0.5622, 0.347], ["H", "2i", 0.1287, 0.4208, 0.8524], ["H", "2i", 0.1691, 0.6512, 0.9421], ["H", "2i", 0.1699, 0.0888, 0.3694], ["H", "2i", 0.1737, 0.9891, 0.0184], ["H", "2i", 0.1784, 0.7816, 0.243], ["H", "2i", 0.2587, 0.8673, 0.5436], ["H", "2i", 0.3248, 0.6782, 0.5384], ["H", "2i", 0.3837, 0.4218, 0.9386], ["H", "2i", 0.3867, 0.2105, 0.1641], ["H", "2i", 0.4027, 0.5734, 0.2693], ["H", "2i", 0.4189, 0.7667, 0.6551], ["O", "2i", 0.1332, 0.1551, 0.8025], ["N", "2i", 0.3044, 0.4002, 0.5506], ["N", "2i", 0.3907, 0.0205, 0.7822], ["N", "2i", 0.4685, 0.9654, 0.3199]], "relaxed_in": "r²SCAN+rVV10", "starting_structure": "a measured one from the Crystallography Open Database"}, "ground_state": {"method": "r²SCAN+rVV10", "program": "dft", "energy_above_hull_meV_per_atom": 275, "magnetic_order": "none"}, "notes_on_the_results": {"notes": ["Electrons, whose edge lies at the zone-boundary point k = (0, 0.5, 0.5): 3.66 mₑ at 2° from a, 13.7 at 6° from c and 120 at 3° from the normal to the ac plane, with a harmonic mean of 8.46. Their density-of-states mass, with all bands and valleys, is 7.41 mₑ. At the edge's own wavevector, the next band lies 0.37 eV higher. Among the states within 0.1 eV of the edge, that vertical distance falls to about 0.17 eV.", "Holes, whose edge lies at the zone-boundary point k = (0.5, 0.5, 0): 10.1 mₑ at 4° from the normal to the ab plane, 45.1 at 8° from b and 180 at 8° from the normal to the bc plane, with a harmonic mean of 23.7. Their density-of-states mass, with all bands and valleys, is 11.8 mₑ. At the edge's own wavevector, the next band lies 0.16 eV lower. Among the states within 0.1 eV of the edge, that vertical distance falls to zero.", "The remaining notes are on the crystal's structure and ground state.", "Its volume ends 6% smaller than in the measured structure from which it began. The calculation leaves out thermal and zero-point expansion."], "on_the_method": {"known_error": "We have no test on crystals of molecules or on bands as narrow as its electrons' and holes', whose masses depend strongly on the functional, and whose real carriers often hop as small polarons."}}, "run_times": {"this_property": ["r²SCAN+rVV10 single point with band energies, 5 runs (68 atoms, 18 k-points): from 9 s (bands at 1 k-point) to 55 s (bands at 320 k-points) on 16 vCPUs, summing to 2.9 min.", "BoltzTraP2, band interpolation and Boltzmann transport (68 atoms, 4 bands, 276 irreducible k-points): 2 s on 4 vCPUs (AMD EPYC).", "Together these used 47 vCPU-minutes."]}}